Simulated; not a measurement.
{"formula": "BaLaCuSe3", "space_group": "Cmcm", "property": "Seebeck coefficient against doping and temperature", "of": {"carriers": "holes"}, "method": {"name": "Boltzmann equation at a constant relaxation time, on HSE06's bands with spin–orbit coupling, as our own script fitted them to its levels and r²SCAN's", "program": "The DFT code and BoltzTraP2 26.3.1", "known_error": "In our only tests with gaps over 1 eV in r²SCAN, on three oxides and TiCoSb, whose gaps reach 2.2 eV, it fell short of all 14 measured coefficients, typically by a third. Our checks add no k-points between the lines that a note describes, so a value can occasionally be off by several times what they show, above all where many bands cross near an edge, as in a supercell."}, "notes": ["Each mass is that of one parabolic band with as many holes and the same conductivity or Seebeck coefficient.", "The values without an axis are for grains of all orientations side by side.", "While one sign of carrier conducts, the coefficient depends on how the relaxation time changes with energy, and not on its length. The second set of values has scattering in proportion to the density of states, which in doped crystals missed measurements by more, nearly always falling short, and sometimes had the wrong sign.", "The highest power factor is sought among the dopings of 10¹⁷ to 10²¹ per cm³ that give the coefficient the carriers' own sign, and leave the Fermi level within 0.5 eV of the gap.", "Doping only moves the Fermi level in the static crystal's bands, which is crude at 10²¹ per cm³. Phonon drag and polarons are left out, and whether the crystal can be so doped or so heated isn't calculated.", "The remaining notes are on the crystal's structure and ground state.", "r²SCAN+rVV10 puts Cu's and Ag's filled d levels too high, so such a compound's gap is typically 0.6 to 1.1 eV too narrow, and can close."], "structure": {"cell": {"a": 4.277, "b": 13.887, "c": 11.127}, "sites": [["Ba", "4c", 0, 0.2545, 0.25], ["La", "4a", 0, 0, 0], ["Cu", "4c", 0, 0.5333, 0.25], ["Se", "4c", 0, 0.9312, 0.25], ["Se", "8f", 0, 0.3606, 0.5731]], "relaxed_in": "r²SCAN+rVV10", "starting_structure": "a calculated one from the Open Quantum Materials Database"}, "values": {"net_doping_per_cm3": [1e+18, 1e+19, 1e+20, 1e+21], "seebeck_coefficient_microvolt_per_K": {"300 K": [523, 328, 151, 38], "600 K": [619, 422, 230, 81], "900 K": [679, 481, 287, 122]}, "seebeck_coefficient_with_scattering_by_density_of_states_microvolt_per_K": {"300 K": [442, 253, 100, 2], "600 K": [549, 352, 166, 18], "900 K": [606, 408, 215, 45]}, "seebeck_coefficient_by_axis_microvolt_per_K": {"a": {"300 K": [512, 318, 148, 43], "600 K": [620, 422, 233, 91], "900 K": [687, 489, 295, 135]}, "b": {"300 K": [525, 330, 151, 44], "600 K": [623, 425, 234, 84], "900 K": [680, 482, 287, 116]}, "c": {"300 K": [536, 340, 152, 25], "600 K": [615, 417, 223, 63], "900 K": [668, 470, 275, 109]}}, "conductivity_over_relaxation_time_1e18_per_ohm_m_s": {"300 K": [0.029, 0.29, 2.8, 20], "600 K": [0.026, 0.25, 2.5, 18], "900 K": [0.021, 0.21, 2.0, 16]}, "conductivity_over_relaxation_time_by_axis_1e18_per_ohm_m_s": {"a": {"300 K": [0.035, 0.35, 3.2, 23], "600 K": [0.03, 0.3, 2.9, 22], "900 K": [0.025, 0.25, 2.4, 20]}, "b": {"300 K": [0.026, 0.26, 2.6, 20], "600 K": [0.024, 0.24, 2.3, 18], "900 K": [0.02, 0.2, 1.9, 15]}, "c": {"300 K": [0.025, 0.25, 2.6, 16], "600 K": [0.023, 0.23, 2.2, 14], "900 K": [0.018, 0.18, 1.8, 12]}}, "undoped_seebeck_coefficient_microvolt_per_K": {"900 K": -450}, "undoped_seebeck_coefficient_with_scattering_by_density_of_states_microvolt_per_K": {"900 K": -910}, "undoped_seebeck_coefficient_by_axis_microvolt_per_K": {"a": {"900 K": -588}, "b": {"900 K": -351}, "c": {"900 K": -280}}, "undoped_conductivity_over_relaxation_time_1e18_per_ohm_m_s": {"900 K": 4.9e-05}, "undoped_conductivity_over_relaxation_time_by_axis_1e18_per_ohm_m_s": {"a": {"900 K": 7.1e-05}, "b": {"900 K": 4.1e-05}, "c": {"900 K": 3.4e-05}}, "undoped_carriers_of_each_sign_per_cm3": {"900 K": 680000000000000.0}, "fermi_level_below_the_valence_band_top_eV": {"300 K": [-0.08, -0.02, 0.06, 0.24], "600 K": [-0.24, -0.12, 0.02, 0.22], "900 K": [-0.42, -0.24, -0.05, 0.19]}, "conductivity_mass_in_electron_masses": {"300 K": [0.97, 0.98, 1.0, 1.4], "600 K": [1.1, 1.1, 1.1, 1.6], "900 K": [1.3, 1.3, 1.4, 1.8]}, "seebeck_mass_in_electron_masses": {"300 K": [1.3, 1.3, 1.3, 1.3], "600 K": [1.3, 1.3, 1.3, 1.4], "900 K": [1.4, 1.4, 1.4, 1.5]}, "highest_power_factor_over_relaxation_time_1e10_W_per_m_K2_s": {"300 K": 6.4, "600 K": 15, "900 K": 24}, "doping_at_that_power_factor_per_cm3": {"300 K": 1e+20, "600 K": 3e+20, "900 K": 6e+20}, "seebeck_coefficient_at_that_power_factor_microvolt_per_K": {"300 K": 140, "600 K": 153, "900 K": 157}, "gap_of_these_bands_eV": 1.87}, "ground_state": {"method": "r²SCAN+rVV10", "program": "dft", "energy_above_hull_meV_per_atom": 0, "magnetic_order": "none"}, "notes_on_the_results": {"notes": ["The bands are r²SCAN's, corrected by a fit to HSE06's own levels at 48 k-points. Near the edges the fit misses a point that is left out of it by about 9 meV, on average.", "The bands have a gap of 1.87 eV, against a gap of 1.39 eV in r²SCAN with spin–orbit coupling. HSE06 places f bands only roughly, so these results would be unreliable if the narrow f bands of La lay near a band edge, which this calculation doesn't tell.", "Within 0.3 eV of their top, the valence bands have maxima at Γ (one valley), at Γ (one valley, 0.03 eV lower) and at Γ (one valley, 0.29 eV lower).", "The sums count the calculated bands' states within 1.2 eV of the band edges, with BoltzTraP2's limit on the Fermi function's argument (fd._FD_XMAX) set to 60. For the second set, our script finds the mean squared velocity at each energy in bins of 0.005 meV, on up to eight randomly shifted k-meshes.", "BoltzTraP2 interpolated the bands from 522 k-points that symmetry leaves distinct, and misses further points near the edges by about 1 meV. The crystal's lattice planes lie up to 11.1 Å apart, so each k-point near a band edge was put on a line of 16 across the zone, at right angles to those planes. As a check, the sums were repeated with lines of half as many, and with a Fourier series that is smoother from one line to the next, each time with other random shifts. That changes the given tables of Seebeck coefficients and conductivities by 4% or less, with a coefficient's size taken as at least 86 μV/K and at most 500.", "The undoped values hang on the gap, and the coefficient above all on the assumption that electrons and holes have the same relaxation time. At 900 K they hold only for a perfect crystal, since a real one's defects can outnumber so few carriers. At 300 and 600 K so few carriers cross the gap that they aren't given."]}, "run_times": {"this_property": ["r²SCAN single point, 2 runs (12 atoms): 12 s (40 k-points) and 23 s (108 k-points) on 4 vCPUs (AMD EPYC).", "r²SCAN single point with band energies (12 atoms, 40 k-points, bands at 53 k-points): 11 s on 16 vCPUs (AMD EPYC).", "r²SCAN single point with band energies (12 atoms, 40 k-points, bands at 8 k-points): 17 s on 4 vCPUs (AMD EPYC).", "r²SCAN+SOC single point with band energies, 6 runs (12 atoms, 40 k-points): from 11 s (bands at 6 k-points) to 57 s (bands at 48 k-points) on 16 vCPUs, summing to 3.5 min.", "Gaussian-process model of a hybrid's correction to the bands, 4 runs: 1 to 2 s each on 4 vCPUs (AMD EPYC), summing to 7 s.", "HSE06+SOC single point with band energies, 4 runs (12 atoms, 12 k-points, light settings): from 2.0 min to 2.6 min (both of those: bands at 9 k-points) on 32 vCPUs (Intel Xeon), summing to 8.9 min.", "r²SCAN+SOC single point with band energies, 5 runs (12 atoms, 40 k-points, bands at 79 k-points): 1.8 to 2.5 min each on 16 vCPUs (Intel Xeon), summing to 10 min.", "BoltzTraP2, band interpolation and Boltzmann transport, 3 runs (12 atoms, 10 bands): from 13 s (278 irreducible k-points) to 16 s (522 irreducible k-points) on 4 vCPUs (AMD EPYC), summing to 45 s.", "BoltzTraP2, band interpolation and search for valleys (12 atoms, 10 bands, 133 irreducible k-points): 3 s on 4 vCPUs (AMD EPYC).", "Together these used 8.6 vCPU-hours."]}}